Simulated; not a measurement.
{"formula": "Cu2SiS3", "space_group": "Cc", "property": "second-order optical susceptibility", "method": {"name": "r²SCAN perturbation theory to third order, for the electrons at low frequency with the ions held", "program": "The DFT code, with our own scripts for the figures over directions", "known_error": "In our tests on 17 crystals with gaps over 1.5 eV in r²SCAN, a main entry was typically 15% from the one measured with infrared light and at worst 3 times it, in NaNO₂, and small entries were far rougher."}, "notes": ["The response has local fields but no excitons, and keeps r²SCAN's own gap, which is about 1.6 eV on its k-mesh, though a mesh can miss the band edges.", "d is half of χ⁽²⁾, in Voigt's notation with x along a, y along b and z normal to both. Symmetry, and Kleinman's at low frequency, gives the entries that aren't listed, and all change sign in the inverted crystal.", "A powder's d is Kurtz and Perry's root mean square over orientations, which ignores phase matching. The largest d is a size, without its sign.", "Miller's ratio is the powder's d over the cube of the mean linear susceptibility.", "The remaining notes are on the crystal's structure and ground state.", "r²SCAN puts Cu's and Ag's filled d levels too high, so such a compound's gap is typically 0.6 to 1.1 eV too narrow, and can close."], "caution": "Some of these results are doubtful; see the notes after them.", "structure": {"cell": {"a": 6.308, "b": 11.102, "c": 6.288, "beta": 108.31}, "sites": [["Cu", "4a", 0, 0.0875, 0], ["Cu", "4a", 0.0003, 0.2551, 0.4978], ["Si", "4a", 0.0216, 0.4152, 0.0203], ["S", "4a", 0.3716, 0.4158, 0.117], ["S", "4a", 0.3824, 0.2387, 0.6178], ["S", "4a", 0.3868, 0.0757, 0.1448]], "relaxed_in": "r²SCAN", "starting_structure": "a calculated one from the Materials Project"}, "values": {"powder_d_pm_per_V": 22.5, "largest_d_with_pump_and_harmonic_polarised_alike_pm_per_V": 35.4, "light_polarised_for_that_d": "at θ = 48° from z and φ = 119° from x", "d_pm_per_V": {"d33": 24.0, "d32": 18.0, "d12": -15.6, "d11": 12.9, "d13": -8.97, "d31": 7.86}, "refractive_indices_for_light_polarised": {"at θ = 77° from z and φ = 0° from x": 2.772, "along b": 2.806, "at θ = 13° from z and φ = 180° from x": 2.852}, "miller_ratio_pm_per_V": 0.069}, "ground_state": {"method": "r²SCAN", "program": "dft", "energy_above_hull_meV_per_atom": 6, "magnetic_order": "none"}, "notes_on_the_results": {"notes": ["The k-points, the basis and the real-space grids leave an error of up to about 5% of the largest entry of χ⁽²⁾. That is the program's own bound, whose part from the k-points was 2 to 25 times the true error in our tests. Where copper's 3d shell is filled, it lies too high in r²SCAN, which tends to make the gap far too narrow, so the electrons' response may be several times too large."]}, "run_times": {"this_property": ["r²SCAN DFPT Raman tensors and χ⁽²⁾ with their ground state (12 atoms, 4×4×4 k-mesh, 6×6×6 k-mesh for the field's response in a reduced basis): 21 min on 16 vCPUs (AMD EPYC)."]}}